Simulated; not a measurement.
{"formula": "Pa2TeO8", "space_group": "C2/m", "property": "elastic stiffness", "method": {"name": "r²SCAN, from the stresses under strains of about 1% with the atoms relaxed, at 0 K", "program": "dft", "known_error": "In our tests of r²SCAN on semiconductors and insulators without moments, the bulk modulus was typically 6% from the measured one (167 crystals), and the shear modulus 4%, mostly too high (57), but no tested crystal had Pa."}, "notes": ["The constants are the independent ones, in Voigt's notation, with x along a and y in the plane of a and b.", "The first three moduli are a polycrystal's, as Hill's means of Reuss's and Voigt's bounds, and they give the sound speeds and the Debye temperature. The hydrostatic bulk modulus is a single crystal's, in the limit of zero pressure. The minimum conductivity is Cahill's estimate of what vibrations alone would carry in the same solid fully disordered, at high temperature, and isn't the crystal's.", "An elastically stable crystal can still have unstable vibrations.", "The values leave out spin–orbit coupling.", "The remaining notes are on the crystal's structure and ground state.", "Few compounds of Pa have been made, so a missing competing phase is likelier than usual.", "Where empty 5f levels set the gap, that in r²SCAN can be far narrower than a hybrid functional's, and we haven't tested it against measurement."], "caution": "Some of these results are doubtful; see the notes after them.", "structure": {"cell": {"a": 9.177, "b": 7.05, "c": 4.637, "beta": 108.8}, "sites": [["Pa", "4i", 0.3361, 0, 0.6558], ["Te", "2a", 0, 0, 0], ["O", "4i", 0.1319, 0, 0.7634], ["O", "4i", 0.4229, 0, 0.2038], ["O", "8j", 0.1358, 0.1868, 0.2571]], "relaxed_in": "r²SCAN", "starting_structure": "a calculated one from the Alexandria database"}, "values": {"bulk_modulus_GPa": 161, "shear_modulus_GPa": 74.5, "young_modulus_GPa": 194, "poisson_ratio": 0.3, "elastically_stable": true, "elastic_constants_GPa": {"C11": 342, "C12": 65.9, "C13": 122, "C22": 400, "C23": 96.2, "C33": 242, "C44": 62.8, "C55": 94.6, "C66": 50.3, "C15": -8.5, "C25": 68.1, "C35": 52.7, "C46": 27.5}, "density_g_per_cm3": 8.39, "hydrostatic_bulk_modulus_GPa": 150, "bulk_modulus_bounds_GPa": [150, 173], "shear_modulus_bounds_GPa": [60.6, 88.3], "universal_anisotropy_index": 2.4, "bulk_over_shear_modulus": 2.17, "young_moduli_along_x_y_z_GPa": [262, 330, 163], "linear_compressibilities_along_x_y_z_per_TPa": [1.24, 2.03, 3.4], "longitudinal_sound_speed_km_per_s": 5.57, "transverse_sound_speed_km_per_s": 2.98, "mean_sound_speed_km_per_s": 3.33, "debye_temperature_K": 422, "minimum_lattice_thermal_conductivity_W_per_m_K": 1.2}, "ground_state": {"method": "r²SCAN", "program": "dft", "energy_above_hull_meV_per_atom": 0, "magnetic_order": "none"}, "notes_on_the_results": {"notes": ["The crystal is so anisotropic that its polycrystal's shear modulus, and what follows from that, is only a rough guide."]}, "run_times": {"this_property": ["r²SCAN relaxation in a fixed cell for the elastic constants, 9 runs (11 atoms, 120 k-points): from 16 s (7 steps) to 38 s (6 steps) on 16 vCPUs (Intel Xeon), summing to 3.5 min."]}}